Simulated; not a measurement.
{"material": "amorphous SiO₂/largely crystalline HfO₂ with an oxide layer of Be, at 3.6×10¹⁴ cations/cm²", "family": "thinner and thicker dipole layers between amorphous silica and largely crystalline hafnia", "design": {"dopant": "Be", "codopant": null, "share": 50, "cations": 4}, "added_cations_1e14_per_cm2": {"Be": 3.63}, "method": "Learned potentials made this structure. NEP89 quenched the two films, and PET-MAD relaxed them, and then, with every mass set to 25 u, melted the middle of the stack at 5000 K, held it at 3200 K for 4.5 ps, cooled it to 1400 K in 9 ps and then to 100 K, and relaxed it. r²SCAN at 500 eV (PAW, Γ point, dipole correction) then relaxed it for up to 12 steps, towards 0.12 eV/Å. Atoms tagged 0 stayed where the potentials put them, and those tagged 2 moved as one body. The undoped stacks' and crystalline oxides' values were calculated beforehand in the DFT code, with the same PAW files. A threshold shift is the vacuum step of a blank, which is the same stack with a layer of HfO₂, less this stack's. The blank's layer has as many cations as this one. What HSE06 adds to the blank is taken from a blank with eight. No cell was tested for whether bonds still join the silica to the hafnia.", "check_against_measurements": "At this dose the method failed its check. With La, Al and Y, mean shifts from the blank were 0.165 V off, where predicting no shift gives 0.166, though the three came out in the measured order. From the stack with no layer, which wasn't the check's zero, they were 0.05 V off. The measured values were interpolated or scaled from other doses, and the other elements and quantities are unchecked at this one. No measured shift was compared for Be.", "limits": "There is no silicon channel, gate metal or fixed charge, and the layer was put at the interface by hand. The potentials have no explicit long-range electrostatics. PET-MAD's energies favour large dipoles more than r²SCAN's do, so it probably exaggerates differences between layers. The slab's free faces can set its gap. The melt's height is fixed by an assumed volume for each oxide, which the added thickness mostly repeats.", "note": "This is one small glass. Its step scatters from glass to glass by 0.6 to 1.2 V, depending on the layer, so only the mean of many is a prediction. A state's shares are as the DFT code divides it among the atoms, and another division would give other shares.", "zero_of_the_shifts": "The blank only adds HfO₂ to HfO₂, which should shift nothing, yet its vacuum step lies 0.21 ± 0.05 V from that of the stack with no layer, for an unknown cause. So the zero of these shifts is unsure by about that much, and those from the blank were mostly more negative than the measured ones.", "threshold_shift_of_all_cells_V": {"mean": 0.007, "standard_error": 0.064, "cells": 128, "mean_from_the_stack_with_no_layer": 0.22}, "r2SCAN": {"vacuum_step_hafnia_less_silica_eV": -1.157, "slab_gap_eV": 4.243, "highest_filled_state_shares": {"O": 0.95, "Si": 0.0, "Hf": 0.05, "Be": 0.0}, "lowest_empty_state_shares": {"O": 0.33, "Si": 0.02, "Hf": 0.65, "Be": 0.0}, "threshold_shift_V": 0.464, "largest_force_left_eV_per_angstrom": 0.114, "dopants": {"Be": {"effective_coordination_number": 2.81, "oxygen_bond_angstrom": 1.576, "share_of_its_oxygens_on_Si": 0.4, "share_of_its_oxygens_on_Hf": 0.6}}, "Si_O_Si_bridges": 42, "oxygens_on_one_Si": 12, "O_O_bonds": 0}, "structure_from_the_learned_potentials": {"cell_angstrom": [10.5, 10.5, 27.0], "elements": "O Si O O Si O O O O O O O Si Si O O Si Si O O Si O O O O O O Si Si O Si Si O Si Si Si O Si O O O Si Si O O O O O Si Si O O Si Si O O O O O O Si O O O O Si O O O O Si O O O O Hf O O Hf O O O O O O O Hf O O O O O O Hf O O O O Hf O O O Hf Hf O O Hf Hf O O O O O O O O Hf O Hf O Hf Hf O Hf O Hf O Hf O Hf Hf O Hf O O Hf O Hf Hf O O Hf O Hf O O O Be O Be Be Be", "tags": "11101010001001110000010010011111101100010101111100010010000101001011001012222211221111222121212211221211112221111112122212222121211121212221121111111111", "positions_angstrom": [[2.251, 5.221, 10.069], [2.075, 6.408, 11.12], [10.109, 1.51, 10.965], [10.174, 3.996, 5.288], [4.566, 2.032, 11.25], [6.128, 1.006, 5.766], [5.539, 1.375, 10.173], [4.032, 7.667, 8.389], [0.287, 7.834, 7.604], [8.171, 8.088, 7.953], [3.355, 1.005, 11.625], [9.475, 1.37, 5.679], [5.433, 10.312, 6.66], [2.909, 3.878, 9.49], [9.703, 8.494, 9.943], [7.965, 10.042, 11.013], [9.619, 8.668, 8.354], [2.504, 10.096, 6.922], [2.319, 4.42, 5.666], [2.261, 8.677, 6.12], [0.765, 8.012, 6.059], [7.236, 7.376, 10.061], [1.303, 0.606, 6.549], [10.314, 9.224, 5.448], [0.978, 0.111, 14.422], [5.412, 8.695, 6.342], [7.575, 3.194, 5.59], [10.441, 6.132, 13.372], [3.792, 9.932, 11.969], [4.041, 3.426, 10.599], [8.895, 8.449, 13.636], [8.496, 1.133, 11.104], [10.106, 4.022, 9.909], [4.936, 7.294, 7.085], [4.051, 6.151, 13.634], [0.489, 2.842, 10.637], [6.409, 2.52, 7.892], [6.594, 1.3, 8.953], [6.242, 6.45, 7.532], [1.763, 2.709, 9.583], [8.523, 5.543, 8.512], [8.288, 8.458, 10.777], [10.264, 0.127, 6.333], [8.023, 1.56, 9.595], [1.142, 3.296, 12.097], [1.066, 2.63, 15.255], [3.253, 6.253, 12.236], [5.1, 9.988, 12.878], [9.132, 2.937, 5.996], [0.816, 5.0, 5.92], [6.099, 10.469, 8.143], [2.096, 7.744, 10.225], [6.217, 2.586, 6.267], [9.75, 4.507, 8.386], [0.69, 6.235, 11.954], [9.269, 3.171, 7.6], [0.504, 5.069, 7.518], [4.152, 6.164, 6.208], [0.719, 6.55, 5.356], [4.138, 9.23, 10.544], [3.755, 4.588, 6.439], [8.995, 5.469, 13.444], [2.544, 9.824, 8.514], [3.454, 4.271, 8.003], [2.624, 9.153, 12.757], [7.463, 6.754, 8.525], [3.714, 4.607, 14.258], [7.85, 2.005, 12.304], [3.888, 0.28, 6.519], [4.923, 3.544, 5.94], [3.194, 8.617, 9.4], [9.679, 10.195, 7.796], [3.998, 0.672, 18.028], [2.788, 2.428, 19.692], [0.063, 2.42, 19.887], [4.192, 7.67, 20.182], [2.821, 0.671, 21.643], [8.072, 0.672, 21.644], [10.218, 4.157, 16.267], [0.819, 5.163, 14.43], [0.056, 5.916, 19.891], [8.066, 4.171, 21.658], [3.875, 2.256, 15.834], [6.63, 3.891, 14.31], [6.33, 2.628, 16.702], [5.612, 6.43, 13.573], [9.439, 4.167, 20.182], [2.816, 4.168, 21.653], [0.382, 0.665, 21.702], [3.365, 7.174, 14.754], [2.78, 5.914, 19.695], [8.802, 10.023, 13.505], [8.03, 5.914, 19.697], [7.357, 5.832, 14.578], [8.039, 2.43, 19.697], [0.063, 9.415, 19.883], [6.183, 9.058, 16.613], [3.828, 7.883, 17.912], [1.53, 2.419, 21.275], [8.069, 7.668, 21.648], [1.507, 0.932, 17.472], [5.628, 7.674, 21.712], [4.78, 7.71, 16.238], [0.084, 0.696, 16.06], [10.477, 7.738, 13.968], [9.088, 4.12, 18.067], [4.192, 4.171, 20.182], [6.781, 2.422, 21.279], [5.309, 9.419, 19.89], [6.514, 0.704, 14.697], [8.763, 10.196, 15.914], [7.889, 7.795, 14.693], [8.855, 7.568, 18.012], [1.276, 4.054, 17.426], [5.763, 5.911, 16.164], [0.378, 7.668, 21.707], [5.092, 3.944, 15.934], [5.632, 0.671, 21.705], [9.444, 7.666, 20.179], [5.625, 4.171, 21.711], [8.002, 9.373, 17.574], [4.198, 0.673, 20.178], [2.817, 7.668, 21.65], [6.776, 5.92, 21.282], [5.314, 2.423, 19.889], [8.032, 2.234, 17.68], [5.306, 5.922, 19.896], [2.579, 9.631, 17.637], [2.787, 9.418, 19.694], [1.856, 8.91, 14.554], [1.946, 3.566, 13.838], [4.166, 4.013, 17.8], [1.529, 9.415, 21.274], [3.64, 9.588, 15.827], [8.039, 9.418, 19.695], [2.664, 2.661, 17.561], [0.375, 4.166, 21.708], [9.449, 0.667, 20.177], [6.779, 9.42, 21.276], [6.789, 0.572, 17.872], [1.052, 9.062, 16.509], [1.525, 5.915, 21.279], [8.662, 5.569, 16.217], [5.368, 0.668, 16.455], [8.616, 7.776, 12.192], [9.321, 0.615, 18.085], [9.266, 2.391, 16.073], [8.558, 6.005, 17.812], [5.352, 2.192, 12.7], [6.799, 2.819, 13.13], [5.721, 0.731, 13.362], [7.935, 0.053, 14.634]]}, "structure_after_r2SCAN": {"cell_angstrom": [10.5, 10.5, 27.0], "elements": "O Si O O Si O O O O O O O Si Si O O Si Si O O Si O O O O O O Si Si O Si Si O Si Si Si O Si O O O Si Si O O O O O Si Si O O Si Si O O O O O O Si O O O O Si O O O O Si O O O O Hf O O Hf O O O O O O O Hf O O O O O O Hf O O O O Hf O O O Hf Hf O O Hf Hf O O O O O O O O Hf O Hf O Hf Hf O Hf O Hf O Hf O Hf Hf O Hf O O Hf O Hf Hf O O Hf O Hf O O O Be O Be Be Be", "tags": "11101010001001110000010010011111101100010101111100010010000101001011001012222211221111222121212211221211112221111112122212222121211121212221121111111111", "positions_angstrom": [[2.238, 5.237, 10.017], [2.119, 6.429, 11.062], [10.131, 1.492, 10.943], [10.174, 3.996, 5.288], [4.577, 2.077, 11.229], [6.128, 1.006, 5.766], [5.54, 1.408, 10.159], [4.032, 7.667, 8.389], [0.287, 7.834, 7.604], [8.171, 8.088, 7.953], [3.381, 1.039, 11.607], [9.475, 1.37, 5.679], [5.433, 10.312, 6.66], [2.899, 3.886, 9.476], [9.7, 8.472, 9.941], [7.956, 10.024, 10.974], [9.619, 8.668, 8.354], [2.504, 10.096, 6.922], [2.319, 4.42, 5.666], [2.261, 8.677, 6.12], [0.765, 8.012, 6.059], [7.22, 7.366, 10.054], [1.303, 0.606, 6.549], [10.314, 9.224, 5.448], [1.082, 0.169, 14.303], [5.412, 8.695, 6.342], [7.575, 3.194, 5.59], [10.536, 6.12, 13.329], [3.859, 9.968, 11.903], [4.036, 3.465, 10.59], [8.981, 8.455, 13.579], [8.524, 1.103, 11.072], [10.11, 4.013, 9.909], [4.936, 7.294, 7.085], [4.108, 6.195, 13.534], [0.503, 2.832, 10.625], [6.409, 2.52, 7.892], [6.594, 1.3, 8.953], [6.242, 6.45, 7.532], [1.769, 2.704, 9.565], [8.523, 5.543, 8.512], [8.278, 8.44, 10.763], [10.264, 0.127, 6.333], [8.037, 1.534, 9.571], [1.172, 3.285, 12.08], [1.263, 2.658, 15.272], [3.347, 6.286, 12.12], [5.19, 10.034, 12.778], [9.132, 2.937, 5.996], [0.816, 5.0, 5.92], [6.099, 10.469, 8.143], [2.11, 7.779, 10.202], [6.217, 2.586, 6.267], [9.75, 4.507, 8.386], [0.754, 6.242, 11.907], [9.269, 3.171, 7.6], [0.504, 5.069, 7.518], [4.152, 6.164, 6.208], [0.719, 6.55, 5.356], [4.197, 9.269, 10.48], [3.755, 4.588, 6.439], [9.089, 5.464, 13.399], [2.544, 9.824, 8.514], [3.454, 4.271, 8.003], [2.708, 9.162, 12.672], [7.463, 6.754, 8.525], [3.794, 4.651, 14.142], [7.868, 1.971, 12.27], [3.888, 0.28, 6.519], [4.923, 3.544, 5.94], [3.213, 8.636, 9.386], [9.679, 10.195, 7.796], [4.102, 0.695, 17.86], [2.89, 2.455, 19.522], [0.164, 2.447, 19.716], [4.294, 7.696, 20.012], [2.922, 0.698, 21.472], [8.174, 0.699, 21.473], [10.314, 4.216, 16.171], [0.931, 5.144, 14.35], [0.158, 5.943, 19.721], [8.168, 4.198, 21.487], [3.962, 2.312, 15.664], [6.71, 3.951, 14.2], [6.428, 2.677, 16.571], [5.669, 6.521, 13.516], [9.541, 4.194, 20.012], [2.918, 4.195, 21.482], [0.484, 0.692, 21.531], [3.395, 7.193, 14.65], [2.882, 5.941, 19.524], [8.923, 10.026, 13.379], [8.132, 5.941, 19.526], [7.434, 5.88, 14.488], [8.141, 2.457, 19.526], [0.165, 9.442, 19.713], [6.26, 9.118, 16.461], [3.94, 7.916, 17.746], [1.632, 2.446, 21.104], [8.171, 7.694, 21.477], [1.609, 0.96, 17.371], [5.73, 7.701, 21.542], [4.868, 7.762, 16.069], [0.197, 0.748, 15.949], [10.55, 7.735, 13.897], [9.196, 4.103, 17.92], [4.294, 4.198, 20.011], [6.883, 2.449, 21.109], [5.411, 9.446, 19.72], [6.632, 0.758, 14.562], [8.857, 10.277, 15.762], [7.99, 7.839, 14.676], [8.955, 7.62, 17.852], [1.356, 4.142, 17.35], [5.849, 5.956, 16.069], [0.48, 7.695, 21.536], [5.175, 3.989, 15.824], [5.734, 0.698, 21.534], [9.546, 7.692, 20.009], [5.727, 4.198, 21.54], [8.089, 9.416, 17.397], [4.3, 0.7, 20.008], [2.919, 7.694, 21.479], [6.878, 5.947, 21.112], [5.415, 2.45, 19.719], [8.141, 2.264, 17.511], [5.408, 5.949, 19.725], [2.679, 9.663, 17.489], [2.889, 9.445, 19.523], [1.93, 8.95, 14.455], [2.079, 3.53, 13.778], [4.244, 4.029, 17.663], [1.631, 9.442, 21.104], [3.701, 9.613, 15.666], [8.141, 9.445, 19.524], [2.709, 2.71, 17.387], [0.477, 4.193, 21.538], [9.551, 0.694, 20.006], [6.881, 9.446, 21.106], [6.894, 0.612, 17.721], [1.121, 9.115, 16.391], [1.627, 5.942, 21.108], [8.712, 5.603, 16.134], [5.473, 0.716, 16.32], [8.606, 7.748, 12.172], [9.429, 0.65, 17.918], [9.385, 2.446, 15.899], [8.607, 6.094, 17.687], [5.388, 2.248, 12.655], [6.85, 2.846, 13.074], [5.835, 0.775, 13.238], [8.053, 0.12, 14.478]]}, "run_times": ["melt and quench of 2 cells with the learned potential PET-MAD, 64 runs (152 atoms): 2,042 to 4,110 s each on 4 vCPUs (AMD EPYC, Intel Xeon).", "r²SCAN relaxation, 128 runs (152 atoms): 95 to 919 s each on 16 vCPUs (AMD EPYC, Intel Xeon).", "HSE06 single point, 4 runs (152 atoms): 384 to 696 s each on 16 vCPUs (AMD EPYC, Intel Xeon)."]}